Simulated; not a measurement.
{"formula": "KBi(CO3)2", "space_group": "C2/c", "property": "spin–orbit splittings at the band edges", "method": {"name": "r²SCAN with spin–orbit coupling", "program": "dft", "known_error": "In our tests on 11 semiconductors with no atom heavier than tellurium, r²SCAN's split-off energies were typically 5% under the measured ones (in Carrier and Wei, arXiv:cond-mat/0403409), while its gaps are usually too narrow, and its spin splittings have had only one test against measurement (Sakano et al., arXiv:1205.3005)."}, "notes": ["The bands, and so the gap, were made self-consistent with spin–orbit coupling, with no atom moved.", "The crystal has an inversion, which with time reversal keeps every level twofold, so no band's spins are split.", "Coordinates of k are in the reciprocal axes of the conventional cell.", "The remaining notes are on the crystal's structure and ground state.", "With spin–orbit coupling a gap in r²SCAN is usually too narrow, so it needn't be nearer the real one than the gap without."], "structure": {"cell": {"a": 8.684, "b": 9.803, "c": 7.127, "beta": 113.46}, "sites": [["K", "4e", 0, 0.1321, 0.25], ["Bi", "4e", 0, 0.5966, 0.25], ["C", "8f", 0.2337, 0.3868, 0.2754], ["O", "8f", 0.0851, 0.3923, 0.1227], ["O", "8f", 0.1742, 0.2168, 0.6921], ["O", "8f", 0.2263, 0.0082, 0.6057]], "relaxed_in": "r²SCAN", "starting_structure": "a calculated one from the Alexandria database"}, "values": {"r²SCAN_gap_without_the_coupling_eV": 4.76, "r²SCAN_gap_with_the_coupling_eV": 3.76, "valence_top_at": "near k = (0.25, 0, −0.17)", "conduction_bottom_at": "near k = (0.87, 0, −0.19)", "valence_spin_splitting_meV": 0, "valence_spin_splitting_coefficient_α_eV_Å": 0, "conduction_spin_splitting_meV": 0, "conduction_spin_splitting_coefficient_α_eV_Å": 0}, "ground_state": {"method": "r²SCAN", "program": "dft", "energy_above_hull_meV_per_atom": 0, "magnetic_order": "none"}, "notes_on_the_results": {"notes": ["Without the coupling, neither edge is a threefold level that lies clear of the other bands, so no split-off energy is given.", "The remaining notes are on the crystal's structure and ground state.", "Without spin–orbit coupling, a wide gap in r²SCAN of an oxide of Bi is typically within about 10% of the measured edge of absorption."]}, "run_times": {"this_property": ["r²SCAN+SOC single point with band energies (20 atoms, 36 k-points, with a search for the band edges over many further k-points): 14 s on 16 vCPUs (AMD EPYC)."]}}